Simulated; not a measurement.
{"formula": "InAl7N8", "space_group": "Cm", "property": "large polarons", "method": {"name": "r²SCAN, by Fröhlich's model and Feynman's solution of it, from the band masses, the Born charges and the vibrations at Γ", "program": "dft", "known_error": "In our tests on six simple semiconductors and halides, the electrons' coupling lay within 20% of the value that follows from measurements in five (listed by Devreese, arXiv:cond-mat/0004497) and was half of it in CuCl (whose measured phonon we took from memory), and holes, edges of d or f bands and compounds of Pb, Bi or Po weren't tested."}, "notes": ["Spin–orbit coupling is left out. Where the edge is made of the p, d or f levels of In, it can change a mass severalfold, and the other values change with the mass.", "Masses are in electron masses, at the polar phonons' energy from each band edge, and α is the Fröhlich coupling. The model leaves out short-range forces, which can trap a carrier whatever its α.", "The remaining notes are on the crystal's structure and ground state.", "The gap in r²SCAN is typically 20 to 30% too narrow, by our tests."], "structure": {"cell": {"a": 10.17, "b": 6.314, "c": 7.463, "beta": 132.77}, "sites": [["In", "2a", 0, 0, 0], ["Al", "2a", 0.0872, 0, 0.6678], ["Al", "2a", 0.5007, 0, 0.0077], ["Al", "2a", 0.5767, 0, 0.6676], ["Al", "4b", 0.2497, 0.2528, 0.5039], ["Al", "4b", 0.3372, 0.2498, 0.1753], ["N", "2a", 0.2086, 0, 0.0022], ["N", "2a", 0.277, 0, 0.6696], ["N", "2a", 0.6919, 0, 0.0059], ["N", "2a", 0.7505, 0, 0.6437], ["N", "4b", 0.0273, 0.2674, 0.1858], ["N", "4b", 0.4389, 0.2528, 0.5055]], "relaxed_in": "r²SCAN", "starting_structure": "an ordered model of a disordered alloy, made by putting other elements into a structure from the Materials Project or the Crystallography Open Database and relaxing it with the learned potential PET-OMat"}, "values": {"electron_frohlich_coupling": 0.667, "electron_polaron_binding_meV": 71, "electron_polaron_mass_m_e": 0.34, "hole_frohlich_coupling": 2.01, "hole_polaron_binding_meV": 216, "hole_polaron_mass_m_e": 3.9, "mean_longitudinal_polar_phonon_meV": 105}, "ground_state": {"method": "r²SCAN", "program": "dft", "energy_above_hull_meV_per_atom": 46, "magnetic_order": "none"}, "notes_on_the_results": {"notes": ["ε∞ is 4.50 and ε₀ is 8.64, and 1/ε∞ − 1/ε₀, as a mean over directions, is 0.106. The longitudinal polar modes that screen most lie at about 108 meV.", "Electrons: the conductivity mass is 0.30, and α uses ⟨√m⟩² = 0.30. Summed over the polar modes, α is 0.67, and with a mean phonon of 105 meV the length √(ħ/2mω) is 11.0 Å. The polaron is bound by 70.5 meV, and its mass is 0.34.", "Holes: the conductivity mass is 2.6, and α uses ⟨√m⟩² = 2.7, over 2 bands. Summed over the polar modes, α is 2.01, and with a mean phonon of 105 meV the length √(ħ/2mω) is 3.6 Å. The polaron is bound by 216 meV, and its mass is 3.9. The bands' mixing, which is left out, would make the polaron heavier. By direction and band, the masses run from about 0.77 to 4.4 or more, so one mass stands for them only roughly. So heavy a carrier, with so short a length, may really be a small polaron, which this model doesn't describe. Another valley, 0.11 eV further from the gap, is left out."]}, "run_times": {"this_property": ["r²SCAN DFPT Γ-point phonons, permittivity and Born charges with their ground state (16 atoms, 63 k-points, 63-point k-mesh for the density and further k-points of its own for the field's response): 34 s on 16 vCPUs (Intel Xeon).", "r²SCAN single point with band energies (16 atoms, 63 k-points, bands at 105 k-points): 9 s on 16 vCPUs (AMD EPYC).", "r²SCAN single point with band energies, 3 runs (16 atoms, 63 k-points, bands at 5 k-points): 9 s each on 4 vCPUs (AMD EPYC), summing to 27 s.", "Together these used 13 vCPU-minutes."]}}